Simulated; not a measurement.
{"formula": "Sc4ZrRu5", "space_group": "P4/mmm", "property": "relaxed structure and formation energy", "method": {"name": "r²SCAN", "program": "dft", "known_error": "On alloys and other crystals with few anions or none in our tests, it missed measured formation enthalpies by 0.05 eV per atom and volumes by 1.5% on average. Its competing phases and elements may have used any of our builds. Put on one zero, their energies agreed within 0.13 meV per atom in nine of ten, but about one magnetic run in fifty ended in another state."}, "notes": ["A learned potential took the relaxation's first steps, and DFT finished it. No distortion of lower symmetry was looked for, except any that an order of spins or orbitals brings, so the crystal may be unstable against one.", "The hull is built from a list of measured and predicted phases of these elements, in the same method. Most of those were relaxed by a learned potential and then loosely by DFT, which in a few left the potential's cell as it was.", "In our tests the cohesive energies of 22 transition metals missed by 0.4 eV per atom on average, and a compound carries its elements' errors in proportion.", "The states at the Fermi level are averaged over about 0.1 eV.", "A label such as Sc1 counts that element's sites, in the structure's order.", "The formation energy is relative to hcp Sc (ferromagnetic in r²SCAN, unlike the real metal; the moments lower that metal by about 40 meV per Sc atom), ω-Zr (lower in r²SCAN than its usual form) and hcp Ru.", "Our list of phases has no other structure of this formula, so none was compared."], "structure": {"cell": {"a": 3.21, "c": 16.009}, "sites": [["Sc", "2g", 0, 0, 0.203], ["Sc", "2g", 0, 0, 0.4008], ["Zr", "1a", 0, 0, 0], ["Ru", "1d", 0.5, 0.5, 0.5], ["Ru", "2h", 0.5, 0.5, 0.099], ["Ru", "2h", 0.5, 0.5, 0.3003]], "relaxed_in": "r²SCAN", "before_relaxation": {"source": "a calculated one from the Alexandria database", "space_group": "P4/mmm", "cell": {"a": 3.229, "c": 16.08}, "sites": [["Sc", "2g", 0, 0, 0.2035], ["Sc", "2g", 0, 0, 0.4008], ["Zr", "1a", 0, 0, 0], ["Ru", "1d", 0.5, 0.5, 0.5], ["Ru", "2h", 0.5, 0.5, 0.0996], ["Ru", "2h", 0.5, 0.5, 0.3007]]}}, "values": {"formation_energy_eV_per_atom": -0.616, "energy_above_hull_meV_per_atom": 8, "cohesive_energy_eV_per_atom": 5.94, "band_gap_eV": 0.0, "states_at_fermi_level_per_eV_per_atom": 0.57, "unenhanced_sommerfeld_coefficient_mJ_per_K2_per_mol_of_atoms": 1.35, "density_g_per_cm3": 7.81, "volume_Å3_per_atom": 16.5, "magnetic_order": "none", "dimensions_of_bonding": 3, "is_polar": false, "nearest_neighbours_Å": {"Sc–Ru": 2.75, "Zr–Ru": 2.77}, "neighbours": {"Sc1": "8 Ru (4 at 2.75 and 4 at 2.82 Å), 5 Sc (1 at 3.17 and 4 at 3.21 Å) and 1 Zr at 3.25 Å", "Sc2": "8 Ru (4 at 2.77 and 4 at 2.78 Å) and 6 Sc (1 at 3.17, 1 at 3.18 and 4 at 3.21 Å)", "Zr": "8 Ru at 2.77 Å, 4 Zr at 3.21 Å and 2 Sc at 3.25 Å", "Ru1": "8 Sc at 2.77 Å and 6 Ru (2 at 3.20 and 4 at 3.21 Å)", "Ru2": "4 Zr at 2.77 Å, 4 Sc at 2.82 Å and 6 Ru (1 at 3.17, 4 at 3.21 and 1 at 3.22 Å)", "Ru3": "8 Sc (4 at 2.75 and 4 at 2.78 Å) and 6 Ru (1 at 3.20, 4 at 3.21 and 1 at 3.22 Å)"}, "lowest_mixture_of_other_formulas": [{"formula": "Sc5ZrRu6", "space_group": "Immm", "share_of_atoms": 0.6, "formation_energy_eV_per_atom": -0.614, "structure_is_from": "Alexandria"}, {"formula": "Sc3ZrRu4", "space_group": "R-3m", "share_of_atoms": 0.4, "formation_energy_eV_per_atom": -0.64, "structure_is_from": "Alexandria"}], "energy_above_that_mixture_meV_per_atom": 8}, "notes_on_the_results": {"notes": ["The relaxed crystal is itself among the listed phases, one from Alexandria.", "No lower state came from starting with parallel or opposed spins."]}, "run_times": {"relaxation_and_ground_state": ["The learned potential PET-MAD, first guess at the structure, which DFT may not use (10 atoms): 13 s on 4 vCPUs (AMD EPYC).", "r²SCAN single point, 7 runs (10 atoms): from 8 s (256 k-points, light settings) to 20 s (256 k-points, spin-polarised, light settings) on 4 vCPUs (AMD EPYC), summing to 1.8 min.", "r²SCAN single point, 4 runs (20 atoms, 128 k-points, spin-polarised, light settings): 11 to 17 s each on 16 vCPUs (AMD EPYC), summing to 58 s.", "r²SCAN relaxation, 2 runs (10 atoms): 9 s (256 k-points, 6 steps) and 12 s (512 k-points, 4 steps) on 16 vCPUs (AMD EPYC).", "r²SCAN single point with band energies (10 atoms, 288 k-points, bands at 145 k-points): 11 s on 16 vCPUs (AMD EPYC).", "Together these used 32 vCPU-minutes."]}}